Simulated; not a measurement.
{"formula": "C36H22F10", "space_group": "P-1", "property": "Bader charges", "method": {"name": "r²SCAN+rVV10, with Bader's analysis of the density", "program": "our DFT code", "known_error": "In our tests on over 100 crystals, our DFT code's and VASP's mean charges of an element differed by 0.01 e in the median, and by about 0.3 e at most, in perchlorates, where our DFT code's match a calculation with all the electrons."}, "notes": ["Sites are numbered by element in the order of the structure's list, and are given only where an element's atoms differ by 0.05 e or more.", "A Bader charge is not an oxidation state: in a salt it's usually smaller, and in an alloy it also counts how the atoms share the space.", "Our own script averages the atoms' charges, and gives any maximum of the density on a bond between two like atoms of a non-metal or metalloid to those atoms."], "caution": "The crystal's structure or ground state is in some doubt; see the notes after the results.", "values": {"mean_charges_e": {"C": 0.15, "H": 0.05, "F": -0.67}, "charges_of_unlike_sites_e": {"C1": -0.01, "C2": 0.08, "C3": 0.64, "C4": -0.04, "C5": -0.05, "C6": -0.03, "C7": 0.59, "C8": -0.05, "C9": 0.65, "C10": -0.04, "C11": 0.59, "C12": -0.05, "C13": 0.64, "C14": -0.04, "C15": -0.04, "C16": -0.01, "C17": -0.05, "C18": -0.02}, "mean_basin_volumes_Å3": {"C": 10.1, "H": 6.8, "F": 14.6}}, "structure": {"cell": {"a": 5.911, "b": 8.269, "c": 13.903, "alpha": 82.63, "beta": 86.45, "gamma": 84.49}, "sites": [["C", "2i", 0.0045, 0.0106, 0.2777], ["C", "2i", 0.0158, 0.507, 0.2744], ["C", "2i", 0.0221, 0.3759, 0.1263], ["C", "2i", 0.0266, 0.8823, 0.1294], ["C", "2i", 0.1004, 0.0464, 0.3653], ["C", "2i", 0.1147, 0.5467, 0.3598], ["C", "2i", 0.122, 0.4046, 0.2089], ["C", "2i", 0.1234, 0.9109, 0.2131], ["C", "2i", 0.1933, 0.5515, 0.8946], ["C", "2i", 0.1916, 0.0483, 0.8923], ["C", "2i", 0.1995, 0.4189, 0.7511], ["C", "2i", 0.2148, 0.9203, 0.7455], ["C", "2i", 0.3035, 0.4465, 0.8331], ["C", "2i", 0.3119, 0.9496, 0.8293], ["C", "2i", 0.3053, 0.985, 0.3993], ["C", "2i", 0.3118, 0.4787, 0.3989], ["C", "2i", 0.3959, 0.0298, 0.4838], ["C", "2i", 0.3995, 0.532, 0.4813], ["H", "2i", -0.0036, 0.1323, 0.4065], ["H", "2i", 0.0185, 0.6432, 0.3951], ["H", "2i", 0.1211, 0.8053, 0.0804], ["H", "2i", 0.2665, 0.0708, 0.9579], ["H", "2i", 0.293, 0.8558, 0.2284], ["H", "2i", 0.3089, 0.8428, 0.6965], ["H", "2i", 0.2925, 0.1174, 0.5241], ["H", "2i", 0.3015, 0.6306, 0.5147], ["H", "2i", 0.4119, 0.3801, 0.3673], ["H", "2i", 0.4121, 0.8977, 0.3605], ["H", "2i", 0.4814, 0.8953, 0.8457], ["F", "2i", 0.1307, 0.276, 0.0673], ["F", "2i", 0.2929, 0.5836, 0.9722], ["F", "2i", 0.3085, 0.312, 0.6961], ["F", "2i", 0.3303, 0.3305, 0.2238], ["F", "2i", 0.507, 0.3709, 0.8542]], "relaxed_in": "r²SCAN+rVV10", "starting_structure": "a measured one from the Crystallography Open Database"}, "ground_state": {"method": "r²SCAN+rVV10", "program": "our DFT code", "energy_above_hull_meV_per_atom": 292, "magnetic_order": "none"}, "notes_on_the_results": {"notes": ["The remaining notes are on the crystal's structure and ground state.", "Its volume ends 6% smaller than in the measured structure from which it began. The calculation leaves out thermal and zero-point expansion.", "In our tests on crystals of molecules, so narrow a gap in r²SCAN+rVV10 was typically 25 to 40% narrower than HSE06's, which may itself be too narrow."]}, "run_times": {"this_property": ["Our DFT code, r²SCAN+rVV10 single point with Bader charges (68 atoms, 72 k-points): 37 s on 16 vCPUs (AMD EPYC)."]}}